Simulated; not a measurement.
{"material": "ScGa₂ on CdS(000-1)", "family": "metallic compounds on III–V and II–VI semiconductors", "design": {"semiconductor": "CdS", "face": "(000-1)", "contact": "ScGa2"}, "name": "ScGa₂ on CdS(000-1)", "semiconductor": "CdS", "semiconductor_face": "(000-1)", "contact": "ScGa2", "contact_structure": "relaxed from COD 1523235", "contact_space_group": "Imma", "spin": "none, so any magnetic order is left out", "terminating_element": null, "segregated_element": null, "method": "Periodic cells of alternating semiconductor and contact, each with two interfaces and its own orientation of the contact, which takes the strain. The learned potential PET-MAD chose each cell's endings and arrangement. Our DFT code then relaxed all but the semiconductor's middle in r²SCAN (PAW, 480 eV). A barrier joins r²SCAN's Fermi level to the bulk's HSE06 band edges through the electrostatic potential in that middle, with spin–orbit coupling in the valence edge. It is the named face's, and the interface energy is the mean of that face's and the opposite one's. The interface energy is against the bulk semiconductor and the strained contact, whose strain energy is the learned potential's, at the chemical potentials given, which are in the middle of any range that is left free, and against the pure element for any added atoms. That with no reservoir has each cell at the potentials that favour it least, of those that the two crystals allow. A relaxation has settled once its forces are under 0.12 eV/Å and the next step promises under 0.03 eV, or once they are under 0.35 eV/Å and two steps have gained under 0.03 eV.", "check_against_measurements": {"summary": "This method failed its comparison with measurements on such contacts. Against 47 published barriers of cleanly laid contacts on III–V crystals, nearly all pure metals and two on an antimony-covered face, it was 0.30 eV off (root mean square), and 0.19 eV too low on average. The difference between two contacts on one crystal was 0.22 eV off, which is worse than the 0.17 eV of predicting none, though the difference between two semiconductors under one metal did beat that. These compounds, the ordered alloys and interface energies are unchecked. So these values are this method's, and aren't known to be a real contact's.", "properties": {}}, "notes": ["on this polar face the barrier is rough, as the potential's slope in the semiconductor's middle is followed in a straight line to the face", "every interface is clean and at 0 K; the search lets the outer 3 to 4 Å of each crystal mix, which for a reactive metal can take up most or all of the contact, as that may be only 11 Å thick", "the search is short and can miss the lowest arrangement, and the barriers have no image lowering or band bending", "the k-mesh is shifted to leave out the zone's centre, so states at a band's very edge aren't sampled; a negative barrier means that the Fermi level lies in the band, and its size is rough", "VASP supplied the band edges' small steps from the k-mesh to the true extrema, and the spin–orbit shift", "the search could add or remove outer atoms, so the element that meets the contact needn't be the one that usually ends this face", "the comparison with measurements above has no II–VI crystal; in a separate one, electron barriers on ZnS, ZnTe and CdTe were nearly 0.4 eV too low"], "caution": "Some of these results are doubtful; see the notes after them.", "electron_barrier_eV": 0.37, "hole_barrier_eV": 1.8, "hse06_band_gap_eV": 2.16, "interface_energy_J_per_m2": -0.38, "interface_energy_with_no_reservoir_J_per_m2": 0.64, "values_are": "means over the cells", "cells_without_a_result": 0, "barrier_standard_error_eV": 0.14, "barrier_standard_error_is": "from these cells' scatter", "chemical_potentials_against_the_elements_eV": {"Cd": -0.81, "S": -0.81, "Sc": -0.96, "Ga": -0.48}, "cells": [{"contact_face": "(013)", "contact_strains_percent": [2.0, 1.8], "area_angstrom2": 90.4, "formula": "Cd42Ga41S48Sc26", "electron_barrier_eV": 0.11, "hole_barrier_eV": 2.06, "interface_energy_J_per_m2": -0.46, "rough_electron_barrier_at_the_opposite_face_eV": -0.17, "k_mesh": [4, 4, 1], "largest_force_eV_per_angstrom": 0.101, "relaxation_settled": true, "thickest_mixed_layer_angstrom": 2.2, "contact_atoms": 67, "contact_atoms_over_3.6_angstrom_from_the_semiconductors": 43, "structure_from_the_learned_potential": {"lattice_angstrom": [[-4.17, 7.223, 0.0], [-8.341, -7.223, 0.0], [-3.332, 3.042, 39.114]], "species": ["Sc", "Sc", "Ga", "Ga", "Sc", "Sc", "Ga", "Ga", "Ga", "Ga", "Ga", "Ga", "Ga", "Ga", "Ga", "Sc", "Sc", "Sc", "Sc", "S", "S", "S", "S", "S", "Sc", "S", "Cd", "Cd", "Cd", "Cd", "Cd", "Cd", "S", "S", "S", "S", "S", "S", "Cd", "Cd", "Cd", "Cd", "Cd", "Cd", "S", "S", "S", "S", "S", "S", "Cd", "Cd", "Cd", "Cd", "Cd", "Cd", "S", "S", "S", "S", "S", "S", "Cd", "Cd", "Cd", "Cd", "Cd", "Cd", "S", "S", "S", "S", "S", "S", "Cd", "Cd", "Cd", "Cd", "Cd", "Cd", "S", "S", "S", "S", "S", "S", "Cd", "Cd", "Cd", "Cd", "Cd", "Cd", "S", "S", "S", "S", "S", "S", "Cd", "Cd", "Cd", "Cd", "Sc", "S", "S", "S", "S", "S", "S", "Cd", "Cd", "Sc", "Sc", "Sc", "Sc", "Ga", "Ga", "Ga", "Ga", "Ga", "Ga", "Ga", "Ga", "Sc", "Sc", "Ga", "Ga", "Sc", "Sc", "Ga", "Ga", "Ga", "Ga", "Sc", "Sc", "Ga", "Ga", "Ga", "Ga", "Sc", "Sc", "Ga", "Ga", "Ga", "Ga", "Sc", "Sc", "Ga", "Ga", "Ga", "Ga", "Sc", "Sc", "Ga", "Ga", "Ga", "Ga"], "cartesian_positions_angstrom": [[-8.866, -0.396, -15.662], [-6.78, -4.023, -15.619], [-7.578, -6.877, -15.62], [-9.67, -3.288, -15.6], [-3.661, -2.256, -15.332], [-5.795, 1.454, -15.331], [-2.82, 0.757, -15.321], [-4.924, 4.219, -14.942], [-6.534, -1.384, -14.353], [-11.076, -1.695, -14.227], [-8.337, 1.863, -14.059], [-8.971, -5.264, -14.148], [-4.386, -0.227, -13.669], [-6.78, 3.717, -13.165], [-5.623, -3.478, -13.184], [-1.557, -0.633, -13.06], [-10.735, 0.762, -12.843], [-3.579, 2.521, -12.785], [-8.602, -2.358, -12.628], [-3.578, 0.224, -11.526], [-8.805, -0.031, -11.37], [-5.716, 2.858, -11.302], [-10.231, -3.651, -11.38], [-8.251, -7.425, -11.359], [-6.456, 0.472, -12.029], [-6.333, -2.345, -11.29], [-6.271, -3.447, -8.91], [-2.108, 3.644, -8.87], [-8.49, 0.023, -8.791], [-8.351, -7.164, -8.861], [-6.154, 3.522, -8.783], [-4.083, -0.054, -8.862], [-6.249, 1.071, -8.114], [-4.073, -2.452, -8.109], [-10.485, 1.373, -8.081], [-4.16, 4.86, -8.05], [-2.092, 1.24, -8.056], [-8.382, -2.366, -8.031], [-10.426, 1.204, -5.5], [-4.17, -2.408, -5.5], [-8.341, -2.408, -5.5], [-6.256, 1.204, -5.5], [-4.17, 4.816, -5.5], [-2.085, 1.204, -5.5], [-8.341, 0.0, -4.666], [-6.256, 3.612, -4.666], [-6.256, -3.612, -4.666], [-4.17, 0.0, -4.666], [-2.085, 3.612, -4.666], [0.0, 0.0, -4.666], [-8.341, 0.0, -2.112], [-6.256, 3.612, -2.112], [-6.256, -3.612, -2.112], [-4.17, 0.0, -2.112], [-2.085, 3.612, -2.112], [0.0, 0.0, -2.112], [-10.426, 1.204, -1.277], [-4.17, -2.408, -1.277], [-8.341, -2.408, -1.277], [-6.256, 1.204, -1.277], [-4.17, 4.816, -1.277], [-2.085, 1.204, -1.277], [-10.426, 1.204, 1.277], [-4.17, -2.408, 1.277], [-8.341, -2.408, 1.277], [-6.256, 1.204, 1.277], [-4.17, 4.816, 1.277], [-2.085, 1.204, 1.277], [-8.341, 0.0, 2.112], [-6.256, 3.612, 2.112], [-6.256, -3.612, 2.112], [-4.17, 0.0, 2.112], [-2.085, 3.612, 2.112], [0.0, 0.0, 2.112], [-8.341, 0.0, 4.666], [-6.256, 3.612, 4.666], [-6.256, -3.612, 4.666], [-4.17, 0.0, 4.666], [-2.085, 3.612, 4.666], [0.0, 0.0, 4.666], [-10.426, 1.204, 5.5], [-4.17, -2.408, 5.5], [-8.341, -2.408, 5.5], [-6.256, 1.204, 5.5], [-4.17, 4.816, 5.5], [-2.085, 1.204, 5.5], [-2.325, 1.185, 8.007], [-4.171, 4.732, 8.018], [-4.145, -2.268, 8.024], [-6.154, 1.149, 8.035], [-8.33, -2.389, 8.036], [-10.354, 1.217, 8.043], [-0.062, 0.009, 8.533], [-6.243, -3.604, 8.855], [-6.272, 3.605, 8.9], [-8.315, -0.003, 8.958], [-10.403, -3.605, 8.983], [-4.199, -0.011, 9.121], [-0.747, -0.302, 10.823], [-5.428, -3.313, 11.197], [-7.594, 0.348, 11.359], [-6.724, 3.108, 11.342], [-10.296, -3.449, 11.483], [-11.397, -1.414, 12.22], [-9.07, -5.415, 12.258], [-4.047, 2.573, 12.293], [-8.136, -2.168, 12.542], [-2.224, -1.309, 12.618], [-10.018, 1.44, 12.715], [-4.414, -2.426, 13.565], [-6.241, 1.286, 13.638], [-2.581, 1.015, 13.763], [-4.559, 4.578, 13.815], [-9.852, -0.741, 14.074], [-7.639, -4.431, 14.055], [-6.905, -1.428, 14.495], [-8.897, 2.118, 14.584], [-2.159, 3.627, 15.266], [-6.793, 3.403, 15.328], [-4.668, -0.233, 15.308], [-4.242, 7.243, 15.348], [-8.37, -2.383, 16.314], [-10.438, 1.268, 16.375], [-5.484, -3.075, 16.383], [-7.569, 0.492, 16.424], [-1.607, 1.558, 16.627], [-3.683, 5.147, 16.642], [-4.521, 2.275, 16.691], [-2.429, -1.334, 16.721], [-7.784, -4.428, 17.666], [-9.872, -0.836, 17.641], [-7.257, 3.085, 17.779], [-5.185, -0.504, 17.745], [-2.124, 3.645, 18.661], [-4.208, 7.268, 18.668], [-2.939, 0.794, 18.722], [-5.007, 4.37, 18.73], [-4.563, -2.551, 19.067], [-6.626, 1.041, 19.101], [-9.57, 1.762, 19.153], [-7.485, -1.843, 19.095], [-4.429, 2.314, 20.07], [-2.343, -1.288, 19.997], [-8.073, -4.603, 20.18], [-10.168, -1.001, 20.158], [-7.099, 3.188, 21.059], [-5.038, -0.419, 21.151], [-7.948, 0.247, 21.117], [-5.889, -3.263, 21.111], [-9.579, -3.06, 21.451], [-11.675, 0.529, 21.449], [-2.032, 1.286, 21.496], [-4.14, 4.894, 21.514], [-9.409, 1.878, 22.328], [-7.387, -1.775, 22.525], [-4.682, 2.079, 22.64], [-2.684, -1.391, 22.521]]}, "structure_relaxed_in_r2scan": {"lattice_angstrom": [[-4.17, 7.223, 0.0], [-8.341, -7.223, 0.0], [-3.341, 3.047, 39.142]], "species": ["Sc", "Sc", "Ga", "Ga", "Sc", "Sc", "Ga", "Ga", "Ga", "Ga", "Ga", "Ga", "Ga", "Ga", "Ga", "Sc", "Sc", "Sc", "Sc", "S", "S", "S", "S", "S", "Sc", "S", "Cd", "Cd", "Cd", "Cd", "Cd", "Cd", "S", "S", "S", "S", "S", "S", "Cd", "Cd", "Cd", "Cd", "Cd", "Cd", "S", "S", "S", "S", "S", "S", "Cd", "Cd", "Cd", "Cd", "Cd", "Cd", "S", "S", "S", "S", "S", "S", "Cd", "Cd", "Cd", "Cd", "Cd", "Cd", "S", "S", "S", "S", "S", "S", "Cd", "Cd", "Cd", "Cd", "Cd", "Cd", "S", "S", "S", "S", "S", "S", "Cd", "Cd", "Cd", "Cd", "Cd", "Cd", "S", "S", "S", "S", "S", "S", "Cd", "Cd", "Cd", "Cd", "Sc", "S", "S", "S", "S", "S", "S", "Cd", "Cd", "Sc", "Sc", "Sc", "Sc", "Ga", "Ga", "Ga", "Ga", "Ga", "Ga", "Ga", "Ga", "Sc", "Sc", "Ga", "Ga", "Sc", "Sc", "Ga", "Ga", "Ga", "Ga", "Sc", "Sc", "Ga", "Ga", "Ga", "Ga", "Sc", "Sc", "Ga", "Ga", "Ga", "Ga", "Sc", "Sc", "Ga", "Ga", "Ga", "Ga", "Sc", "Sc", "Ga", "Ga", "Ga", "Ga"], "cartesian_positions_angstrom": [[-8.831, -0.372, -15.648], [-6.749, -4.01, -15.617], [-7.537, -6.858, -15.622], [-9.641, -3.257, -15.603], [-3.647, -2.277, -15.323], [-5.802, 1.452, -15.312], [-2.837, 0.72, -15.306], [-4.899, 4.224, -15.022], [-6.526, -1.393, -14.374], [-11.064, -1.68, -14.238], [-8.382, 1.978, -14.113], [-8.983, -5.273, -14.2], [-4.38, -0.263, -13.643], [-6.721, 3.691, -13.195], [-5.744, -3.499, -13.123], [-1.529, -0.661, -13.072], [-10.736, 0.762, -12.846], [-3.596, 2.517, -12.79], [-8.616, -2.418, -12.648], [-3.525, 0.229, -11.516], [-8.836, -0.068, -11.375], [-5.743, 2.824, -11.294], [-10.206, -3.721, -11.347], [-8.247, -7.429, -11.334], [-6.51, 0.474, -12.086], [-6.344, -2.291, -11.239], [-6.281, -3.442, -8.926], [-2.117, 3.651, -8.872], [-8.484, 0.015, -8.839], [-8.365, -7.145, -8.865], [-6.164, 3.522, -8.815], [-4.091, -0.055, -8.932], [-6.25, 1.068, -8.092], [-4.075, -2.447, -8.082], [-10.477, 1.374, -8.065], [-4.173, 4.865, -8.03], [-2.112, 1.24, -8.027], [-8.394, -2.366, -8.004], [-10.426, 1.204, -5.5], [-4.17, -2.408, -5.5], [-8.341, -2.408, -5.5], [-6.256, 1.204, -5.5], [-4.17, 4.816, -5.5], [-2.085, 1.204, -5.5], [-8.341, 0.0, -4.666], [-6.256, 3.612, -4.666], [-6.256, -3.612, -4.666], [-4.17, 0.0, -4.666], [-2.085, 3.612, -4.666], [0.0, 0.0, -4.666], [-8.341, 0.0, -2.112], [-6.256, 3.612, -2.112], [-6.256, -3.612, -2.112], [-4.17, 0.0, -2.112], [-2.085, 3.612, -2.112], [0.0, 0.0, -2.112], [-10.426, 1.204, -1.277], [-4.17, -2.408, -1.277], [-8.341, -2.408, -1.277], [-6.256, 1.204, -1.277], [-4.17, 4.816, -1.277], [-2.085, 1.204, -1.277], [-10.426, 1.204, 1.277], [-4.17, -2.408, 1.277], [-8.341, -2.408, 1.277], [-6.256, 1.204, 1.277], [-4.17, 4.816, 1.277], [-2.085, 1.204, 1.277], [-8.341, 0.0, 2.112], [-6.256, 3.612, 2.112], [-6.256, -3.612, 2.112], [-4.17, 0.0, 2.112], [-2.085, 3.612, 2.112], [0.0, 0.0, 2.112], [-8.341, 0.0, 4.666], [-6.256, 3.612, 4.666], [-6.256, -3.612, 4.666], [-4.17, 0.0, 4.666], [-2.085, 3.612, 4.666], [0.0, 0.0, 4.666], [-10.426, 1.204, 5.5], [-4.17, -2.408, 5.5], [-8.341, -2.408, 5.5], [-6.256, 1.204, 5.5], [-4.17, 4.816, 5.5], [-2.085, 1.204, 5.5], [-2.302, 1.197, 8.03], [-4.196, 4.717, 8.043], [-4.138, -2.283, 8.05], [-6.172, 1.166, 8.063], [-8.344, -2.382, 8.056], [-10.351, 1.222, 8.073], [-0.058, 0.003, 8.517], [-6.253, -3.591, 8.815], [-6.288, 3.597, 8.927], [-8.312, -0.002, 8.945], [-10.416, -3.606, 8.972], [-4.199, -0.004, 9.093], [-0.694, -0.3, 10.831], [-5.469, -3.27, 11.206], [-7.543, 0.339, 11.392], [-6.823, 3.183, 11.452], [-10.313, -3.471, 11.504], [-11.371, -1.414, 12.214], [-9.062, -5.419, 12.242], [-4.048, 2.567, 12.324], [-8.148, -2.216, 12.464], [-2.204, -1.276, 12.558], [-10.011, 1.44, 12.71], [-4.366, -2.41, 13.606], [-6.169, 1.273, 13.681], [-2.569, 1.004, 13.785], [-4.574, 4.604, 13.825], [-9.835, -0.758, 14.074], [-7.638, -4.428, 14.038], [-6.888, -1.45, 14.464], [-8.897, 2.095, 14.581], [-2.136, 3.63, 15.283], [-6.797, 3.398, 15.304], [-4.646, -0.25, 15.333], [-4.23, 7.238, 15.368], [-8.353, -2.352, 16.338], [-10.441, 1.279, 16.376], [-5.484, -3.07, 16.383], [-7.559, 0.483, 16.412], [-1.64, 1.53, 16.614], [-3.712, 5.106, 16.63], [-4.528, 2.271, 16.714], [-2.425, -1.354, 16.718], [-7.801, -4.426, 17.658], [-9.893, -0.831, 17.632], [-7.269, 3.077, 17.751], [-5.18, -0.51, 17.758], [-2.125, 3.639, 18.683], [-4.214, 7.265, 18.67], [-2.896, 0.813, 18.771], [-4.985, 4.386, 18.765], [-4.575, -2.569, 19.068], [-6.651, 1.031, 19.09], [-9.585, 1.752, 19.173], [-7.492, -1.856, 19.104], [-4.434, 2.306, 20.091], [-2.349, -1.288, 20.031], [-8.074, -4.605, 20.172], [-10.164, -0.994, 20.147], [-7.076, 3.203, 21.081], [-5.008, -0.408, 21.178], [-7.896, 0.282, 21.134], [-5.842, -3.246, 21.15], [-9.597, -3.067, 21.436], [-11.69, 0.519, 21.438], [-2.034, 1.283, 21.534], [-4.138, 4.894, 21.528], [-9.405, 1.866, 22.348], [-7.403, -1.778, 22.493], [-4.69, 2.104, 22.662], [-2.652, -1.426, 22.558]]}}, {"contact_face": "(121)", "contact_strains_percent": [4.3, -0.3], "area_angstrom2": 90.4, "formula": "Cd42Ga39S49Sc26", "electron_barrier_eV": 0.42, "hole_barrier_eV": 1.74, "interface_energy_J_per_m2": -0.27, "rough_electron_barrier_at_the_opposite_face_eV": -0.56, "depth_of_the_deepest_atom_whose_bonding_differs_from_the_bulks_angstrom": 3.9, "k_mesh": [4, 4, 1], "largest_force_eV_per_angstrom": 0.083, "relaxation_settled": true, "thickest_mixed_layer_angstrom": 3.7, "contact_atoms": 65, "contact_atoms_over_3.6_angstrom_from_the_semiconductors": 36, "structure_from_the_learned_potential": {"lattice_angstrom": [[-4.17, 7.223, 0.0], [-8.341, -7.223, 0.0], [1.645, 6.574, 39.406]], "species": ["Ga", "Ga", "Sc", "Sc", "Ga", "Ga", "Sc", "Ga", "Sc", "Ga", "Ga", "Ga", "Ga", "Ga", "Sc", "Ga", "Sc", "Sc", "S", "Sc", "S", "Sc", "S", "S", "S", "S", "Cd", "Cd", "Cd", "S", "Cd", "Cd", "Cd", "S", "S", "S", "S", "S", "Cd", "Cd", "Cd", "Cd", "Cd", "Cd", "S", "S", "S", "S", "S", "S", "Cd", "Cd", "Cd", "Cd", "Cd", "Cd", "S", "S", "S", "S", "S", "S", "Cd", "Cd", "Cd", "Cd", "Cd", "Cd", "S", "S", "S", "S", "S", "S", "Cd", "Cd", "Cd", "Cd", "Cd", "Cd", "S", "S", "S", "S", "S", "S", "Cd", "Cd", "Cd", "Cd", "Cd", "Cd", "S", "S", "S", "S", "S", "S", "Cd", "Cd", "Cd", "Cd", "Sc", "Cd", "S", "S", "S", "S", "Ga", "Sc", "Ga", "Sc", "Ga", "Sc", "S", "Sc", "S", "Cd", "Ga", "Ga", "S", "Ga", "Ga", "Sc", "Ga", "Sc", "Sc", "Ga", "Sc", "Ga", "Ga", "Ga", "Ga", "Ga", "Sc", "Sc", "Ga", "Ga", "Ga", "Ga", "Sc", "Sc", "Ga", "Ga", "Ga", "Ga", "Sc", "Sc", "Ga", "Ga", "Ga", "Ga", "Sc", "Sc", "Ga", "Ga"], "cartesian_positions_angstrom": [[-9.65, -3.259, -16.527], [-5.464, 0.248, -15.963], [-8.9, -6.169, -15.561], [-4.715, -2.557, -15.45], [-9.897, 1.767, -15.438], [-5.464, 5.278, -15.295], [-3.738, 2.6, -15.374], [-7.343, 2.028, -15.176], [-8.175, -0.929, -15.196], [-11.189, -1.4, -15.158], [-3.017, -0.06, -14.786], [-7.346, -3.622, -14.804], [-9.881, -3.543, -14.112], [-5.786, 3.164, -13.596], [-5.598, 0.334, -13.22], [-3.745, -1.984, -12.84], [-10.315, 1.131, -12.76], [-3.871, 5.006, -12.66], [-8.077, -0.263, -12.522], [-2.255, 1.536, -12.478], [-8.332, -7.006, -11.76], [-8.171, -2.768, -12.156], [-6.114, -3.957, -11.449], [-6.134, 4.294, -11.53], [-4.001, 0.142, -11.324], [-2.103, 3.763, -11.148], [-0.026, -0.002, -9.13], [-6.178, -3.716, -8.922], [-6.28, 3.721, -8.971], [-8.262, -2.458, -8.094], [-4.159, 0.011, -8.785], [-2.146, 3.619, -8.606], [-8.303, -0.005, -8.36], [-6.233, 1.317, -8.123], [-10.483, 1.123, -8.093], [-4.201, -2.407, -8.076], [-2.027, 1.173, -8.062], [-4.225, 4.905, -8.072], [-10.426, 1.204, -5.5], [-4.17, -2.408, -5.5], [-8.341, -2.408, -5.5], [-6.256, 1.204, -5.5], [-4.17, 4.816, -5.5], [-2.085, 1.204, -5.5], [-8.341, 0.0, -4.666], [-6.256, 3.612, -4.666], [-6.256, -3.612, -4.666], [-4.17, 0.0, -4.666], [-2.085, 3.612, -4.666], [0.0, 0.0, -4.666], [-8.341, 0.0, -2.112], [-6.256, 3.612, -2.112], [-6.256, -3.612, -2.112], [-4.17, 0.0, -2.112], [-2.085, 3.612, -2.112], [0.0, 0.0, -2.112], [-10.426, 1.204, -1.277], [-4.17, -2.408, -1.277], [-8.341, -2.408, -1.277], [-6.256, 1.204, -1.277], [-4.17, 4.816, -1.277], [-2.085, 1.204, -1.277], [-10.426, 1.204, 1.277], [-4.17, -2.408, 1.277], [-8.341, -2.408, 1.277], [-6.256, 1.204, 1.277], [-4.17, 4.816, 1.277], [-2.085, 1.204, 1.277], [-8.341, 0.0, 2.112], [-6.256, 3.612, 2.112], [-6.256, -3.612, 2.112], [-4.17, 0.0, 2.112], [-2.085, 3.612, 2.112], [0.0, 0.0, 2.112], [-8.341, 0.0, 4.666], [-6.256, 3.612, 4.666], [-6.256, -3.612, 4.666], [-4.17, 0.0, 4.666], [-2.085, 3.612, 4.666], [0.0, 0.0, 4.666], [-10.426, 1.204, 5.5], [-4.17, -2.408, 5.5], [-8.341, -2.408, 5.5], [-6.256, 1.204, 5.5], [-4.17, 4.816, 5.5], [-2.085, 1.204, 5.5], [-10.382, 1.104, 8.008], [-4.227, 4.952, 8.008], [-4.191, -2.477, 8.03], [-6.366, 1.132, 8.042], [-2.055, 1.295, 8.042], [-8.325, -2.411, 8.082], [-4.156, 0.003, 8.663], [-6.226, 3.582, 8.782], [-6.248, -3.703, 8.831], [-8.358, -7.137, 8.969], [-2.181, 3.701, 8.977], [-8.367, -0.06, 9.068], [-4.199, -0.155, 11.118], [-6.0, 3.617, 11.265], [-5.933, -4.432, 11.271], [-11.835, -0.524, 11.401], [-2.343, 3.839, 11.47], [-8.915, 0.138, 11.709], [-4.133, -2.546, 11.841], [-8.279, -3.388, 11.92], [-6.265, 1.079, 12.04], [-2.356, 1.433, 12.25], [-4.6, 4.948, 13.132], [-4.457, 2.123, 13.503], [-8.775, -1.783, 13.755], [-8.729, -4.777, 13.954], [-9.536, 2.003, 13.961], [-3.687, -2.551, 14.244], [-11.452, 0.496, 14.24], [-7.108, 0.322, 14.442], [-4.517, -0.089, 14.694], [-1.749, -0.333, 14.631], [-2.652, 4.285, 14.764], [-6.547, -3.136, 14.962], [-6.308, 2.705, 15.178], [-9.51, 0.379, 16.099], [-1.558, 1.957, 16.48], [-8.846, -2.366, 16.57], [-5.532, -1.734, 16.779], [-4.781, 1.328, 16.823], [-12.119, -0.595, 16.706], [-7.22, -4.912, 16.861], [-8.166, 2.918, 16.925], [-2.865, -1.747, 17.05], [-3.269, 3.782, 17.264], [-7.295, 0.059, 17.465], [-2.173, 0.249, 18.412], [-6.318, -3.47, 18.724], [-9.856, 0.902, 18.916], [-5.454, 4.481, 19.07], [-10.59, -1.944, 19.053], [-6.422, 1.721, 19.13], [-8.014, -1.698, 19.324], [-3.832, 1.87, 19.48], [-8.949, -4.529, 19.262], [-4.723, -0.928, 19.332], [-8.19, 3.412, 19.813], [-12.447, -0.209, 19.64], [-2.858, 3.589, 21.013], [-7.054, -0.07, 21.006], [-6.434, -2.939, 21.525], [-2.209, 0.678, 21.518], [-7.38, -5.871, 21.409], [-2.972, -2.078, 21.343], [-8.973, 1.496, 21.561], [-4.612, 5.293, 21.668], [-9.64, -1.251, 21.784], [-5.48, 2.418, 21.746], [-4.802, -0.487, 22.177], [-9.0, -4.126, 22.292]]}, "structure_relaxed_in_r2scan": {"lattice_angstrom": [[-4.17, 7.223, 0.0], [-8.341, -7.223, 0.0], [1.682, 6.609, 39.435]], "species": ["Ga", "Ga", "Sc", "Sc", "Ga", "Ga", "Sc", "Ga", "Sc", "Ga", "Ga", "Ga", "Ga", "Ga", "Sc", "Ga", "Sc", "Sc", "S", "Sc", "S", "Sc", "S", "S", "S", "S", "Cd", "Cd", "Cd", "S", "Cd", "Cd", "Cd", "S", "S", "S", "S", "S", "Cd", "Cd", "Cd", "Cd", "Cd", "Cd", "S", "S", "S", "S", "S", "S", "Cd", "Cd", "Cd", "Cd", "Cd", "Cd", "S", "S", "S", "S", "S", "S", "Cd", "Cd", "Cd", "Cd", "Cd", "Cd", "S", "S", "S", "S", "S", "S", "Cd", "Cd", "Cd", "Cd", "Cd", "Cd", "S", "S", "S", "S", "S", "S", "Cd", "Cd", "Cd", "Cd", "Cd", "Cd", "S", "S", "S", "S", "S", "S", "Cd", "Cd", "Cd", "Cd", "Sc", "Cd", "S", "S", "S", "S", "Ga", "Sc", "Ga", "Sc", "Ga", "Sc", "S", "Sc", "S", "Cd", "Ga", "Ga", "S", "Ga", "Ga", "Sc", "Ga", "Sc", "Sc", "Ga", "Sc", "Ga", "Ga", "Ga", "Ga", "Ga", "Sc", "Sc", "Ga", "Ga", "Ga", "Ga", "Sc", "Sc", "Ga", "Ga", "Ga", "Ga", "Sc", "Sc", "Ga", "Ga", "Ga", "Ga", "Sc", "Sc", "Ga", "Ga"], "cartesian_positions_angstrom": [[-9.584, -3.354, -16.502], [-5.416, 0.144, -15.922], [-8.883, -6.249, -15.665], [-4.782, -2.674, -15.456], [-9.771, 1.737, -15.569], [-5.528, 5.276, -15.327], [-3.761, 2.612, -15.37], [-7.237, 1.942, -15.278], [-8.136, -1.033, -15.188], [-11.298, -1.292, -15.118], [-3.012, -0.022, -14.787], [-7.419, -3.847, -14.737], [-10.01, -3.331, -14.106], [-5.84, 3.193, -13.622], [-5.632, 0.382, -13.18], [-3.762, -1.877, -12.868], [-10.407, 1.18, -12.869], [-3.921, 5.032, -12.633], [-8.085, -0.251, -12.562], [-2.164, 1.543, -12.527], [-8.32, -7.013, -11.663], [-8.065, -2.767, -12.242], [-6.065, -3.994, -11.419], [-6.201, 4.344, -11.54], [-3.985, 0.287, -11.305], [-2.029, 3.792, -11.2], [-0.024, 0.002, -9.113], [-6.184, -3.716, -8.942], [-6.289, 3.72, -9.027], [-8.268, -2.465, -8.068], [-4.16, 0.009, -8.811], [-2.157, 3.61, -8.697], [-8.299, -0.014, -8.406], [-6.237, 1.319, -8.096], [-10.463, 1.123, -8.056], [-4.2, -2.402, -8.054], [-2.036, 1.18, -8.03], [-4.232, 4.887, -8.054], [-10.426, 1.204, -5.5], [-4.17, -2.408, -5.5], [-8.341, -2.408, -5.5], [-6.256, 1.204, -5.5], [-4.17, 4.816, -5.5], [-2.085, 1.204, -5.5], [-8.341, 0.0, -4.666], [-6.256, 3.612, -4.666], [-6.256, -3.612, -4.666], [-4.17, 0.0, -4.666], [-2.085, 3.612, -4.666], [0.0, 0.0, -4.666], [-8.341, 0.0, -2.112], [-6.256, 3.612, -2.112], [-6.256, -3.612, -2.112], [-4.17, 0.0, -2.112], [-2.085, 3.612, -2.112], [0.0, 0.0, -2.112], [-10.426, 1.204, -1.277], [-4.17, -2.408, -1.277], [-8.341, -2.408, -1.277], [-6.256, 1.204, -1.277], [-4.17, 4.816, -1.277], [-2.085, 1.204, -1.277], [-10.426, 1.204, 1.277], [-4.17, -2.408, 1.277], [-8.341, -2.408, 1.277], [-6.256, 1.204, 1.277], [-4.17, 4.816, 1.277], [-2.085, 1.204, 1.277], [-8.341, 0.0, 2.112], [-6.256, 3.612, 2.112], [-6.256, -3.612, 2.112], [-4.17, 0.0, 2.112], [-2.085, 3.612, 2.112], [0.0, 0.0, 2.112], [-8.341, 0.0, 4.666], [-6.256, 3.612, 4.666], [-6.256, -3.612, 4.666], [-4.17, 0.0, 4.666], [-2.085, 3.612, 4.666], [0.0, 0.0, 4.666], [-10.426, 1.204, 5.5], [-4.17, -2.408, 5.5], [-8.341, -2.408, 5.5], [-6.256, 1.204, 5.5], [-4.17, 4.816, 5.5], [-2.085, 1.204, 5.5], [-10.388, 1.084, 8.038], [-4.226, 4.952, 8.028], [-4.202, -2.476, 8.061], [-6.361, 1.129, 8.066], [-2.06, 1.285, 8.066], [-8.331, -2.419, 8.11], [-4.159, -0.004, 8.687], [-6.232, 3.582, 8.753], [-6.262, -3.715, 8.806], [-8.373, -7.149, 8.964], [-2.193, 3.691, 8.964], [-8.359, -0.068, 9.032], [-4.223, -0.165, 11.169], [-5.99, 3.638, 11.258], [-5.982, -4.493, 11.287], [-11.713, -0.405, 11.462], [-2.346, 3.852, 11.483], [-8.921, 0.166, 11.772], [-4.166, -2.575, 11.832], [-8.289, -3.322, 11.892], [-6.302, 1.086, 12.014], [-2.385, 1.471, 12.278], [-4.607, 5.016, 13.095], [-4.52, 2.164, 13.497], [-8.762, -1.8, 13.757], [-8.688, -4.786, 13.941], [-9.534, 1.982, 14.05], [-3.646, -2.571, 14.251], [-11.479, 0.45, 14.284], [-7.101, 0.321, 14.44], [-4.526, -0.095, 14.621], [-1.761, -0.289, 14.645], [-2.657, 4.345, 14.779], [-6.518, -3.156, 14.99], [-6.321, 2.702, 15.192], [-9.476, 0.37, 16.192], [-1.607, 1.975, 16.45], [-8.824, -2.362, 16.587], [-5.536, -1.743, 16.792], [-4.75, 1.315, 16.775], [-12.121, -0.606, 16.73], [-7.208, -4.944, 16.884], [-8.142, 2.928, 16.977], [-2.877, -1.701, 17.04], [-3.293, 3.776, 17.272], [-7.277, 0.037, 17.484], [-2.158, 0.252, 18.434], [-6.29, -3.471, 18.736], [-9.839, 0.898, 18.971], [-5.45, 4.498, 19.054], [-10.597, -1.932, 19.042], [-6.387, 1.742, 19.092], [-8.022, -1.726, 19.332], [-3.858, 1.842, 19.475], [-8.949, -4.536, 19.242], [-4.685, -0.944, 19.327], [-8.181, 3.368, 19.846], [-12.417, -0.192, 19.667], [-2.886, 3.587, 20.987], [-7.053, -0.067, 20.953], [-6.428, -2.909, 21.56], [-2.207, 0.665, 21.462], [-7.374, -5.841, 21.442], [-2.986, -2.12, 21.351], [-8.961, 1.494, 21.615], [-4.62, 5.282, 21.729], [-9.63, -1.271, 21.777], [-5.45, 2.398, 21.778], [-4.796, -0.512, 22.188], [-9.008, -4.08, 22.249]]}}, {"contact_face": "(110)", "contact_strains_percent": [6.0, -6.9], "area_angstrom2": 60.2, "formula": "Cd28Ga27S33Sc18", "electron_barrier_eV": 0.57, "hole_barrier_eV": 1.59, "interface_energy_J_per_m2": -0.4, "rough_electron_barrier_at_the_opposite_face_eV": -0.63, "k_mesh": [4, 4, 1], "largest_force_eV_per_angstrom": 0.09, "relaxation_settled": true, "thickest_mixed_layer_angstrom": 1.1, "contact_atoms": 45, "contact_atoms_over_3.6_angstrom_from_the_semiconductors": 31, "structure_from_the_learned_potential": {"lattice_angstrom": [[6.256, 3.612, 0.0], [-4.17, 7.223, 0.0], [0.53, -2.071, 40.259]], "species": ["Ga", "Ga", "Ga", "Ga", "Ga", "Sc", "Ga", "Ga", "Sc", "Sc", "Sc", "S", "Sc", "S", "S", "S", "Cd", "Cd", "Cd", "Cd", "S", "S", "S", "S", "Cd", "Cd", "Cd", "Cd", "S", "S", "S", "S", "Cd", "Cd", "Cd", "Cd", "S", "S", "S", "S", "Cd", "Cd", "Cd", "Cd", "S", "S", "S", "S", "Cd", "Cd", "Cd", "Cd", "S", "S", "S", "S", "Cd", "Cd", "Cd", "Cd", "S", "S", "S", "S", "Cd", "Cd", "Cd", "Cd", "S", "S", "S", "Sc", "Sc", "Sc", "S", "S", "Ga", "Ga", "Ga", "Ga", "Sc", "Sc", "Ga", "Ga", "Ga", "Ga", "Sc", "Sc", "Ga", "Ga", "Ga", "Ga", "Sc", "Sc", "Ga", "Ga", "Ga", "Ga", "Sc", "Sc", "Ga", "Ga", "Ga", "Ga", "Sc", "Sc"], "cartesian_positions_angstrom": [[4.36, 3.257, -15.498], [1.847, 8.507, -14.746], [-1.927, 5.55, -15.202], [1.9, 2.709, -14.713], [1.883, 5.86, -15.143], [0.467, 0.397, -14.491], [-0.003, 4.4, -14.274], [4.087, 5.105, -13.881], [4.113, 2.501, -12.667], [-1.871, 5.779, -12.438], [1.94, 5.719, -12.299], [-4.001, 7.183, -11.764], [-0.129, 2.558, -12.218], [-0.013, 7.276, -11.547], [2.091, 3.418, -11.252], [3.954, 7.193, -11.312], [-0.003, 7.243, -8.946], [2.116, 3.594, -8.676], [-4.134, 7.219, -8.995], [-2.105, 3.646, -8.722], [0.014, 4.857, -8.073], [4.247, 4.811, -8.092], [-2.089, 8.372, -8.078], [2.039, 8.474, -8.096], [2.085, 8.427, -5.5], [-2.085, 8.427, -5.5], [4.17, 4.816, -5.5], [0.0, 4.816, -5.5], [-2.085, 3.612, -4.666], [0.0, 7.223, -4.666], [0.0, 0.0, -4.666], [2.085, 3.612, -4.666], [-2.085, 3.612, -2.112], [0.0, 7.223, -2.112], [0.0, 0.0, -2.112], [2.085, 3.612, -2.112], [2.085, 8.427, -1.277], [-2.085, 8.427, -1.277], [4.17, 4.816, -1.277], [0.0, 4.816, -1.277], [2.085, 8.427, 1.277], [-2.085, 8.427, 1.277], [4.17, 4.816, 1.277], [0.0, 4.816, 1.277], [-2.085, 3.612, 2.112], [0.0, 7.223, 2.112], [0.0, 0.0, 2.112], [2.085, 3.612, 2.112], [-2.085, 3.612, 4.666], [0.0, 7.223, 4.666], [0.0, 0.0, 4.666], [2.085, 3.612, 4.666], [2.085, 8.427, 5.5], [-2.085, 8.427, 5.5], [4.17, 4.816, 5.5], [0.0, 4.816, 5.5], [2.056, 1.224, 7.989], [-0.079, 4.772, 8.04], [4.149, 4.872, 8.063], [2.135, 8.398, 8.072], [0.002, 7.212, 8.767], [2.051, 3.631, 8.848], [2.061, 10.825, 8.886], [4.172, 7.218, 9.104], [-0.856, 7.618, 11.104], [2.079, 2.826, 11.272], [0.251, 0.653, 11.324], [-0.96, 3.192, 11.477], [-0.442, 5.602, 12.565], [3.169, 4.622, 12.671], [1.895, 9.253, 12.762], [1.718, 6.44, 13.641], [-2.312, 6.013, 14.3], [4.384, 3.105, 14.276], [-1.344, 8.413, 14.648], [3.915, 7.16, 14.713], [1.152, 4.77, 15.806], [5.04, 5.326, 16.057], [0.141, 7.206, 16.211], [2.184, 10.449, 16.404], [2.866, 7.251, 16.992], [1.778, 1.864, 16.894], [-0.438, 3.857, 17.557], [-1.852, 5.999, 17.414], [2.931, 4.364, 17.568], [0.274, 9.505, 17.646], [5.423, 5.033, 18.856], [0.286, 6.952, 18.989], [1.969, 9.156, 19.427], [0.901, 3.468, 19.741], [-2.43, 7.654, 19.378], [2.762, 5.849, 19.642], [-1.765, 4.562, 20.01], [3.494, 2.784, 20.35], [0.71, 5.371, 21.349], [2.001, 10.885, 21.282], [4.476, 5.569, 21.48], [-0.987, 7.225, 21.41], [0.669, 2.821, 22.725], [1.654, 8.094, 22.136], [-2.734, 6.809, 23.262], [2.535, 5.291, 23.073], [-0.906, 9.128, 23.024], [-1.905, 4.216, 22.749], [-0.094, 5.863, 24.146], [5.052, 4.049, 23.835]]}, "structure_relaxed_in_r2scan": {"lattice_angstrom": [[6.256, 3.612, 0.0], [-4.17, 7.223, 0.0], [0.541, -2.07, 40.254]], "species": ["Ga", "Ga", "Ga", "Ga", "Ga", "Sc", "Ga", "Ga", "Sc", "Sc", "Sc", "S", "Sc", "S", "S", "S", "Cd", "Cd", "Cd", "Cd", "S", "S", "S", "S", "Cd", "Cd", "Cd", "Cd", "S", "S", "S", "S", "Cd", "Cd", "Cd", "Cd", "S", "S", "S", "S", "Cd", "Cd", "Cd", "Cd", "S", "S", "S", "S", "Cd", "Cd", "Cd", "Cd", "S", "S", "S", "S", "Cd", "Cd", "Cd", "Cd", "S", "S", "S", "S", "Cd", "Cd", "Cd", "Cd", "S", "S", "S", "Sc", "Sc", "Sc", "S", "S", "Ga", "Ga", "Ga", "Ga", "Sc", "Sc", "Ga", "Ga", "Ga", "Ga", "Sc", "Sc", "Ga", "Ga", "Ga", "Ga", "Sc", "Sc", "Ga", "Ga", "Ga", "Ga", "Sc", "Sc", "Ga", "Ga", "Ga", "Ga", "Sc", "Sc"], "cartesian_positions_angstrom": [[4.349, 3.184, -15.477], [1.826, 8.484, -14.76], [-1.909, 5.547, -15.15], [1.863, 2.679, -14.768], [1.908, 5.902, -15.142], [0.477, 0.35, -14.545], [0.067, 4.453, -14.284], [4.079, 5.058, -13.894], [4.081, 2.516, -12.656], [-1.832, 5.797, -12.432], [1.957, 5.711, -12.338], [-4.016, 7.168, -11.738], [-0.148, 2.537, -12.273], [0.002, 7.296, -11.513], [2.07, 3.424, -11.237], [3.981, 7.199, -11.303], [-0.002, 7.249, -8.956], [2.115, 3.596, -8.717], [-4.128, 7.224, -9.059], [-2.102, 3.643, -8.755], [0.014, 4.857, -8.045], [4.248, 4.808, -8.068], [-2.094, 8.374, -8.049], [2.047, 8.48, -8.071], [2.085, 8.427, -5.5], [-2.085, 8.427, -5.5], [4.17, 4.816, -5.5], [0.0, 4.816, -5.5], [-2.085, 3.612, -4.666], [0.0, 7.223, -4.666], [0.0, 0.0, -4.666], [2.085, 3.612, -4.666], [-2.085, 3.612, -2.112], [0.0, 7.223, -2.112], [0.0, 0.0, -2.112], [2.085, 3.612, -2.112], [2.085, 8.427, -1.277], [-2.085, 8.427, -1.277], [4.17, 4.816, -1.277], [0.0, 4.816, -1.277], [2.085, 8.427, 1.277], [-2.085, 8.427, 1.277], [4.17, 4.816, 1.277], [0.0, 4.816, 1.277], [-2.085, 3.612, 2.112], [0.0, 7.223, 2.112], [0.0, 0.0, 2.112], [2.085, 3.612, 2.112], [-2.085, 3.612, 4.666], [0.0, 7.223, 4.666], [0.0, 0.0, 4.666], [2.085, 3.612, 4.666], [2.085, 8.427, 5.5], [-2.085, 8.427, 5.5], [4.17, 4.816, 5.5], [0.0, 4.816, 5.5], [2.078, 1.23, 8.016], [-0.062, 4.763, 8.06], [4.155, 4.865, 8.09], [2.145, 8.416, 8.099], [0.018, 7.202, 8.739], [2.062, 3.628, 8.845], [2.077, 10.838, 8.87], [4.176, 7.218, 9.078], [-0.859, 7.639, 11.107], [2.026, 2.819, 11.33], [0.243, 0.651, 11.361], [-0.93, 3.193, 11.483], [-0.481, 5.604, 12.567], [3.207, 4.605, 12.654], [1.915, 9.292, 12.772], [1.702, 6.325, 13.623], [-2.336, 6.01, 14.346], [4.435, 3.11, 14.339], [-1.362, 8.433, 14.599], [3.834, 7.167, 14.706], [1.068, 4.919, 15.904], [5.006, 5.404, 16.041], [0.042, 7.323, 16.224], [2.189, 10.497, 16.423], [2.888, 7.275, 17.026], [1.796, 1.848, 16.886], [-0.484, 3.87, 17.578], [-1.884, 6.028, 17.487], [2.882, 4.388, 17.597], [0.28, 9.54, 17.647], [5.394, 5.03, 18.816], [0.272, 6.98, 18.977], [2.01, 9.1, 19.408], [0.96, 3.406, 19.637], [-2.409, 7.714, 19.44], [2.783, 5.936, 19.615], [-1.705, 4.578, 20.088], [3.522, 2.794, 20.416], [0.827, 5.344, 21.252], [2.021, 10.872, 21.238], [4.51, 5.534, 21.434], [-0.936, 7.184, 21.44], [0.699, 2.798, 22.638], [1.656, 8.119, 22.157], [-2.733, 6.695, 23.196], [2.567, 5.23, 23.02], [-0.922, 9.094, 23.073], [-1.959, 4.044, 22.806], [-0.131, 5.804, 23.986], [5.101, 4.021, 23.819]]}}], "notes_on_the_results": {"notes": ["in cells 1, 2 and 3 the two interfaces together are rich in the semiconductor's anions, as the search could choose among a face's endings and add atoms; a real contact with fewer to draw on could have another barrier", "at electron barriers under 0.18 eV the Fermi level is inside r²SCAN's own conduction band, whose electrons may hold the barrier up", "in 2 of its 3 cells the two crystals have mixed, so the interface isn't abrupt: the barrier there is that of the mixed layer found, and not of the contact's own crystal and face, and the interface energy includes the heat of that reaction, as far as this thin cell and short search let it go", "the search could add or remove atoms at the chemical potentials given, as if from a reservoir, and the interface energy includes what that gained; had the two crystals been their only source, with pure elements left over, the same cells would give 0.64 J/m², or less if those elements reacted in turn", "the calculated gap is 0.2 to 0.4 eV narrower than the measured one"]}, "run_times": ["structure search with the learned potential PET-MAD, 3 runs (106 to 157 atoms): 655 to 867 s each on 16 vCPUs (AMD EPYC).", "r²SCAN relaxation in our DFT code, 3 runs (106 to 157 atoms): 85 to 209 s each on 16 vCPUs (AMD EPYC).", "r²SCAN single point in our DFT code (157 atoms): 614 s on 60 vCPUs (AMD EPYC).", "r²SCAN single point in our DFT code (156 atoms): 225 s on 60 vCPUs (Intel Xeon).", "r²SCAN single point in our DFT code (106 atoms): 127 s on 16 vCPUs (AMD EPYC)."]}